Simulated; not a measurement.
{"formula": "Cd2SnSiAs4", "space_group": "I-4", "property": "Seebeck coefficient against doping and temperature", "of": {"carriers": "holes"}, "method": {"name": "Boltzmann equation at a constant relaxation time, on HSE06's bands with spin–orbit coupling, as our own script fitted them to its levels and r²SCAN's", "program": "The DFT code and BoltzTraP2 26.3.1", "known_error": "In our tests on 16 doped crystals with gaps under 1 eV in r²SCAN, it missed 66 measured coefficients by 20 μV/K in the median, and nine in ten by under 70."}, "notes": ["BoltzTraP2 interpolated the bands from 278 k-points that symmetry leaves distinct, and misses further points near the edges by about 2 meV.", "Each mass is that of one parabolic band with as many holes and the same conductivity or Seebeck coefficient.", "The values without an axis are for grains of all orientations side by side.", "While one sign of carrier conducts, the coefficient depends on how the relaxation time changes with energy, and not on its length. The second set of values has scattering in proportion to the density of states, which in doped crystals missed measurements by more, nearly always falling short, and sometimes had the wrong sign.", "Doping only moves the Fermi level in the static crystal's bands, which is crude at 10²¹ per cm³. Phonon drag and polarons are left out, and whether the crystal can be so doped or so heated isn't calculated."], "caution": "Some of these results are doubtful; see the notes after them.", "structure": {"cell": {"a": 6, "c": 11.447}, "sites": [["Cd", "2a", 0, 0, 0], ["Cd", "2c", 0, 0.5, 0.25], ["Sn", "2b", 0, 0, 0.5], ["Si", "2d", 0, 0.5, 0.75], ["As", "8g", 0.2279, 0.2697, 0.6333]], "relaxed_in": "r²SCAN+rVV10", "starting_structure": "a calculated one, made by putting other elements into a structure from the Materials Project or the Crystallography Open Database and relaxing it with the learned potential PET-OMat"}, "values": {"net_doping_per_cm3": [1e+18, 1e+19, 1e+20, 1e+21], "seebeck_coefficient_microvolt_per_K": {"300 K": [438, 256, 121, 44], "600 K": [580, 385, 209, 85], "900 K": [628, 459, 270, 118]}, "seebeck_coefficient_with_scattering_by_density_of_states_microvolt_per_K": {"300 K": [312, 142, 56, 10], "600 K": [457, 267, 114, 21], "900 K": [-70, 333, 168, 40]}, "seebeck_coefficient_by_axis_microvolt_per_K": {"a": {"300 K": [456, 269, 121, 44], "600 K": [583, 387, 207, 85], "900 K": [626, 459, 270, 118]}, "c": {"300 K": [411, 236, 123, 44], "600 K": [574, 381, 211, 84], "900 K": [631, 459, 272, 117]}}, "conductivity_over_relaxation_time_1e18_per_ohm_m_s": {"300 K": [0.064, 0.61, 5.4, 44], "600 K": [0.054, 0.54, 5.1, 41], "900 K": [0.049, 0.47, 4.6, 38]}, "conductivity_over_relaxation_time_by_axis_1e18_per_ohm_m_s": {"a": {"300 K": [0.057, 0.56, 5.3, 41], "600 K": [0.051, 0.51, 4.9, 39], "900 K": [0.047, 0.45, 4.4, 36]}, "c": {"300 K": [0.08, 0.71, 5.6, 49], "600 K": [0.059, 0.59, 5.5, 46], "900 K": [0.053, 0.52, 5.0, 41]}}, "undoped_seebeck_coefficient_microvolt_per_K": {"600 K": -547, "900 K": -355}, "undoped_seebeck_coefficient_with_scattering_by_density_of_states_microvolt_per_K": {"600 K": -730, "900 K": -472}, "undoped_seebeck_coefficient_by_axis_microvolt_per_K": {"a": {"600 K": -561, "900 K": -366}, "c": {"600 K": -518, "900 K": -332}}, "undoped_conductivity_over_relaxation_time_1e18_per_ohm_m_s": {"600 K": 0.00057, "900 K": 0.02}, "undoped_conductivity_over_relaxation_time_by_axis_1e18_per_ohm_m_s": {"a": {"600 K": 0.00057, "900 K": 0.02}, "c": {"600 K": 0.00057, "900 K": 0.02}}, "undoped_carriers_of_each_sign_per_cm3": {"600 K": 1400000000000000.0, "900 K": 5.5e+16}, "fermi_level_below_the_valence_band_top_eV": {"300 K": [-0.05, 0.01, 0.11, 0.32], "600 K": [-0.19, -0.07, 0.07, 0.3], "900 K": [-0.36, -0.18, 0.01, 0.27]}, "conductivity_mass_in_electron_masses": {"300 K": [0.44, 0.46, 0.52, 0.65], "600 K": [0.52, 0.53, 0.55, 0.68], "900 K": [0.59, 0.59, 0.61, 0.75]}, "seebeck_mass_in_electron_masses": {"300 K": [0.65, 0.72, 0.99, 1.5], "600 K": [0.98, 1.0, 1.1, 1.5], "900 K": [1.2, 1.2, 1.2, 1.5]}, "highest_power_factor_over_relaxation_time_1e10_W_per_m_K2_s": {"300 K": 8.8, "600 K": 30, "900 K": 53}, "doping_at_that_power_factor_per_cm3": {"300 K": 3e+20, "600 K": 7e+20, "900 K": 7e+20}, "seebeck_coefficient_at_that_power_factor_microvolt_per_K": {"300 K": 72, "600 K": 102, "900 K": 135}, "with_a_coefficient_of_at_least_100_microvolt_per_K": {"highest_power_factor_over_relaxation_time_1e10_W_per_m_K2_s": {"300 K": 8.5}, "doping_at_that_power_factor_per_cm3": {"300 K": 2e+20}, "seebeck_coefficient_at_that_power_factor_microvolt_per_K": {"300 K": 101}}, "gap_of_these_bands_eV": 0.89}, "ground_state": {"method": "r²SCAN+rVV10", "program": "dft", "energy_above_hull_meV_per_atom": 2, "magnetic_order": "none"}, "notes_on_the_results": {"notes": ["The bands are r²SCAN's, corrected by a fit to HSE06's own levels at 38 k-points. Near the edges the fit misses a point that is left out of it by about 1 meV, on average.", "The bands have a gap of 0.89 eV, against a gap of 0.53 eV in r²SCAN with spin–orbit coupling. HSE06 was made self-consistent on a thin k-mesh, which can widen a narrow gap by about 0.05 eV.", "Within 0.3 eV of their top, the valence bands have maxima at Γ (one valley) and at Γ (one valley, 0.08 eV lower).", "The undoped crystal's own electrons and holes change the coefficient by 10 μV/K or more up to 10¹⁸ per cm³ at 900 K, and the second set's often at heavier doping and lower temperature too. Those values hang on the gap, and on giving electrons and holes the same relaxation time.", "The undoped values hang on the gap, and the coefficient above all on the assumption that electrons and holes have the same relaxation time. At 600 and 900 K they hold only for a perfect crystal, since a real one's defects can outnumber so few carriers. At 300 K the gap is too wide for the sums to give them.", "The highest power factor is sought among the dopings of 10¹⁷ to 10²¹ per cm³ that give the coefficient the carriers' own sign, and leave the Fermi level within 0.5 eV of the gap. At 300 K its coefficient is under 100 μV/K in size, so the carriers' own conduction of heat would leave a poor thermoelectric.", "The remaining notes are on the crystal's structure and ground state.", "At its size, the gap in r²SCAN+rVV10 is typically 20 to 40% too narrow, by our tests, and can be under half the real one."]}, "run_times": {"this_property": ["r²SCAN single point, 2 runs (8 atoms): 10 s (4×4×4 k-mesh) and 17 s (200 k-points) on 4 vCPUs (AMD EPYC).", "r²SCAN single point with band energies, 2 runs (8 atoms, 5×5×5 k-mesh): 11 s (bands at 3 k-points) and 34 s (bands at 97 k-points) on 4 vCPUs (AMD EPYC).", "r²SCAN+SOC single point with band energies, 6 runs (8 atoms, 5×5×5 k-mesh): from 15 s (bands at 21 k-points) to 48 s (bands at 110 k-points) on 16 vCPUs (AMD EPYC), summing to 3.0 min.", "Gaussian-process model of a hybrid's correction to the bands, 3 runs: 1 to 2 s each on 4 vCPUs (AMD EPYC), summing to 4 s.", "HSE06+SOC single point with band energies, 2 runs (8 atoms, 16 k-points, light settings): 4.0 min (bands at 15 k-points) and 4.4 min (bands at 18 k-points) on 16 vCPUs (AMD EPYC).", "BoltzTraP2, band interpolation and Boltzmann transport (8 atoms, 10 bands, 278 irreducible k-points): 10 s on 4 vCPUs (AMD EPYC).", "BoltzTraP2, band interpolation and search for valleys (8 atoms, 10 bands, 278 irreducible k-points): 10 s on 4 vCPUs (AMD EPYC).", "Together these used 3.1 vCPU-hours."]}}